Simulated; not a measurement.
{"formula": "NiZr2S4", "space_group": "Fd-3m", "property": "Bader charges", "method": {"name": "r²SCAN, with Bader's analysis of the density", "program": "our DFT code", "known_error": "In our tests on over 100 crystals, our DFT code's and VASP's mean charges of an element differed by 0.01 e in the median, and by about 0.3 e at most, in perchlorates, where our DFT code's match a calculation with all the electrons."}, "notes": ["A Bader charge is not an oxidation state: in a salt it's usually smaller, and in an alloy it also counts how the atoms share the space.", "Our own script averages the atoms' charges, and gives any maximum of the density on a bond between two like atoms of a non-metal or metalloid to those atoms.", "Electrons between the atoms, as in an electride, count as an atom's unless the density has a maximum there."], "values": {"mean_charges_e": {"Ni": 0.53, "Zr": 2.05, "S": -1.16}, "mean_basin_volumes_Å3": {"Ni": 13.4, "Zr": 12.8, "S": 24.3}}, "structure": {"origin_choice": 2, "cell": {"a": 10.289}, "sites": [["Ni", "8a", 0.125, 0.125, 0.125], ["Zr", "16d", 0.5, 0.5, 0.5], ["S", "32e", 0.249, 0.249, 0.249]], "relaxed_in": "r²SCAN", "starting_structure": "a calculated one from the Alexandria database"}, "ground_state": {"method": "r²SCAN", "program": "our DFT code", "energy_above_hull_meV_per_atom": 65, "magnetic_order": "none"}, "notes_on_the_results": {"notes": ["The remaining notes are on the crystal's structure and ground state.", "The crystal lies 65 meV per atom above another structure of this formula, one from the Materials Project in space group Cm."]}, "run_times": {"this_property": ["Our DFT code, r²SCAN single point with Bader charges (14 atoms, 7×7×7 k-mesh): 44 s on 4 vCPUs (Intel Xeon)."]}}